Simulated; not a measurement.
{"formula": "NiRu3Rh2", "space_group": "P-1", "property": "Bader charges", "method": {"name": "r²SCAN, with Bader's analysis of the density", "program": "our DFT code", "known_error": "In our tests on over 100 crystals, our DFT code's and VASP's mean charges of an element differed by 0.01 e in the median, and by about 0.3 e at most, in perchlorates, where our DFT code's match a calculation with all the electrons."}, "notes": ["A Bader charge is not an oxidation state: in a salt it's usually smaller, and in an alloy it also counts how the atoms share the space.", "Our own script averages the atoms' charges, and gives any maximum of the density on a bond between two like atoms of a non-metal or metalloid to those atoms.", "Electrons between the atoms, as in an electride, count as an atom's unless the density has a maximum there."], "caution": "The crystal's structure or ground state is in some doubt; see the notes after the results.", "values": {"mean_charges_e": {"Ni": 0.11, "Ru": 0.08, "Rh": -0.18}, "mean_basin_volumes_Å3": {"Ni": 10.6, "Ru": 13.5, "Rh": 13.8}}, "structure": {"cell": {"a": 4.631, "b": 5.027, "c": 6.816, "alpha": 83.46, "beta": 89.94, "gamma": 89.95}, "sites": [["Ni", "2i", 0.0846, 0.4143, 0.335], ["Ru", "2i", 0.0829, 0.7538, 0.9981], ["Ru", "2i", 0.4129, 0.0812, 0.1661], ["Ru", "2i", 0.4129, 0.7482, 0.5024], ["Rh", "2i", 0.0811, 0.0883, 0.6639], ["Rh", "2i", 0.4191, 0.4199, 0.8317]], "relaxed_in": "r²SCAN", "starting_structure": "a calculated one from the Alexandria database"}, "ground_state": {"method": "r²SCAN", "program": "our DFT code", "energy_above_hull_meV_per_atom": 70, "magnetic_order": "ferromagnetic", "kind_of_order_is_decided_in_this_method": false}, "notes_on_the_results": {"notes": ["The remaining notes are on the crystal's structure and ground state.", "The magnetic order is undecided, since the lowest states are too close to rank with confidence. DFT often gives a metal weak moments that the real one lacks, so this one's may not be real."]}, "run_times": {"this_property": ["Our DFT code, r²SCAN single point with Bader charges (12 atoms, 540 k-points, spin-polarised): 3.2 min on 16 vCPUs (Intel Xeon)."]}}